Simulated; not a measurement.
{"formula": "Ba2Zn3Si4", "space_group": "C2/m", "property": "optical response and colour of a metal", "method": {"name": "r²SCAN", "program": "dft", "known_error": "In our tests on 21 metals, its reflectance near 633 nm missed the measured one by 4 percentage points in the median, but by 19 to 28 in copper, TiN and AuAl₂, and in an earlier test by 38 in VN."}, "notes": ["The spectrum is that of independent particles, without local fields or spin–orbit coupling. The free electrons' damping isn't calculated, but taken as 0.1 eV. The transitions between bands are smeared by 0.1 eV, and their lifetimes, which would smooth peaks and dips, are left out.", "A reflectance is a flat surface's at normal incidence, and the colour is that of its mirror reflection in daylight. They and ε are means over polarisations. The film is free-standing and has that mean ε, and the sunlight is AM1.5G. The sphere is far smaller than the wavelength, and a value for a range is a mean over photon energy.", "The lowest plasmon is taken as the first energy at which ε₁ rises through zero with an ε₂ under 2, or under 5 if that zero is sharp. The strongest peak of energy loss can lie far higher. Over 8 eV ε₁ often grazes zero, so the plasmon can be many eV wide, and another zero could have counted. Its energy hasn't been tested against measurement."], "structure": {"cell": {"a": 11.4, "b": 4.461, "c": 15.294, "beta": 95.44}, "sites": [["Ba", "4i", 0.0643, 0, 0.3673], ["Ba", "4i", 0.1644, 0, 0.0932], ["Zn", "4i", 0.103, 0, 0.8439], ["Zn", "4i", 0.2162, 0, 0.5695], ["Zn", "4i", 0.3431, 0, 0.2987], ["Si", "4i", 0.2659, 0, 0.7412], ["Si", "4i", 0.3943, 0, 0.4687], ["Si", "4i", 0.4387, 0, 0.0585], ["Si", "4i", 0.477, 0, 0.7921]], "relaxed_in": "r²SCAN", "starting_structure": "a guess, made by putting other elements into another crystal's structure, and relaxing or resizing it with learned potentials"}, "values": {"unscreened_plasma_energy_of_free_electrons_eV": 2.19, "least_unscreened_plasma_energy_over_polarisations_eV": 1.63, "polarisation_of_plasmon_and_onset": "in the direction in which the crystal conducts best", "lowest_plasmon_eV": 12.57, "interband_onset_eV": null, "reflectance_percent": {"450 nm": 50, "550 nm": 48, "633 nm": 49, "650 nm": 50}, "permittivity_at_633_nm": {"ε1": 6.0, "ε2": 20}, "interband_ε2": {"0.5 eV": 42, "0.75 eV": 23, "1 eV": 20, "1.25 eV": 21, "1.5 eV": 22, "2 eV": 19, "3 eV": 19, "5 eV": 7.1}, "colour_CIELAB": {"L*": 75, "a*": 1, "b*": -2, "C*": 2}, "sunlight_absorbed_by_an_opaque_piece_percent": 48, "daylight_through_a_10_nm_film_percent": 23, "width_of_hyperbolic_range_eV": 0.0, "absorption_of_a_small_sphere_in_water_um2_per_um3": {"400 to 700 nm": 12, "700 to 1350 nm": 5.1}, "mean_interband_ε2_from_800_to_2500_nm": 24}, "ground_state": {"method": "r²SCAN", "program": "dft", "energy_above_hull_meV_per_atom": 36, "magnetic_order": "none"}, "notes_on_the_results": {"notes": ["The free electrons' plasma energy is 2.19 eV (2.8 along b, 2.0 at 11° from c and 1.6 at 16° from a). The plasmon is given for light polarised in the direction in which the crystal conducts best. That polarisation's ε₁ first rises through zero at 1.08 eV, but with an ε₂ of 18 that is too damped to count as a plasmon. The lowest zero that is sharp, or has little loss, is the plasmon at 12.57 eV.", "For light polarised in the direction in which the crystal conducts best, the ε₂ of the transitions between bands is already over 1 at 0.3 eV, the lowest energy that is looked at, so no onset is given. A clear window, in which it stays under 1 just above the plasmon, is looked for only where the plasmon lies under 5 eV.", "At 633 nm, depending on the polarisation, the reflectance runs from 45 to 51%, a contrast of 6 points.", "The absorption of a small sphere of it in water has no strong, clear peak between 0.5 and 5 eV, but rises to 73 μm² per μm³ by 5 eV. The sphere's plasmon needs ε₁ near −3.5 and a small ε₂.", "From 0.3 eV, the lowest energy that is looked at, to 1.07 eV, ε₁ is negative for one polarisation and positive for another, and that is the widest of several such stretches. But to count as hyperbolic it has to be larger in size than ε₂ in both, and no such range is 0.05 eV wide. Within that stretch it comes nearest at 0.60 eV, where ε is −30 + 37i along b and 16 + 19i nearly perpendicular to the bc plane."]}, "run_times": {"this_property": ["r²SCAN single point with independent-particle optics (18 atoms, 160 k-points, 40-point k-mesh for the optics, 204 bands, k·p interpolation between the k-points): 47 s on 16 vCPUs (AMD EPYC)."]}}